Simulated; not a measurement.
{"formula": "La2Mo3O12", "space_group": "P-42_1m", "property": "vacancy", "of": {"defect": "Mo vacancy", "site": ["Mo", "4e", 0.2101, 0.7101, 0.6447], "charge": 0}, "method": {"name": "r²SCAN supercell, relaxed in a fixed cell", "program": "dft", "known_error": "In 25 pure metals the vacancy's energy was 0.3 eV from the measured one on average and up to 1.1 eV off, and five vacancies other than O's in compounds with a gap were 0.2 to 1.1 eV too low; no alloy or metallic compound was checked, and of magnetic compounds only two oxides, whose O vacancies were 0.3 and 0.9 eV too high."}, "notes": ["It is in a supercell of 68 atoms that repeats every 10.8 Å.", "In the compound the chemical potential of Mo is at most its element's, and wherever it is lower, the vacancy costs less by as much.", "Only the neutral defect was calculated, though in a crystal with a gap a charged one may cost less.", "An element's sites are numbered in the order in which the structure lists them.", "The remaining notes are on the crystal's structure and ground state.", "In a wide-gap oxide of Ti, V, Nb, Ta, Mo or W, the gap in r²SCAN is typically 0 to 15% below the measured edge of absorption, by our tests."], "values": {"formation_energy_with_its_atom_put_in_its_element_eV": 11.47, "the_same_with_no_atom_moved_eV": 18.3, "element_as": "bcc Mo (space group Im-3m)", "change_of_net_moment_muB": 2.0}, "structure": {"cell": {"a": 7.67, "c": 10.978}, "sites": [["La", "4e", 0.1911, 0.6911, 0.262], ["Mo", "2a", 0, 0, 0], ["Mo", "4e", 0.2101, 0.7101, 0.6447], ["O", "4e", 0.1984, 0.6984, 0.4854], ["O", "4e", 0.3701, 0.8701, 0.6887], ["O", "8f", 0.0065, 0.7739, 0.7025], ["O", "8f", 0.0419, 0.8174, 0.0931]], "relaxed_in": "r²SCAN", "starting_structure": "a guess, made by putting other elements into another crystal's structure, and relaxing or resizing it with learned potentials"}, "ground_state": {"method": "r²SCAN", "program": "dft", "energy_above_hull_meV_per_atom": 16, "magnetic_order": "none"}, "notes_on_the_results": {"notes": ["Of the sites that DFT relaxed, the cheapest is Mo2.", "Relaxing moves the nearest atoms: 4 O by between 0.61 Å inwards and 0.52 Å outwards. That counts only the distance from the site, and the whole move is up to 3.67 Å. The distances that shorten by 0.4 Å or more, to under 3.6 Å, are 2 La–O from 4.76 to 2.35 Å, 1 O–O from 2.90 to 1.21 Å, 1 O–O from 2.91 to 1.47 Å, 2 La–O from 5.08 to 3.58 Å, 2 O–O from 5.33 to 2.80 Å, 1 O–O from 5.19 to 3.11 Å and 2 more, which may include new bonds. Further out, 2 O move by 0.6 Å.", "The crystal's gap in r²SCAN is 4.17 eV, and the vacancy leaves 2.0 electrons in it, about 1.4 eV above the valence band, and 2.0 electrons in it, about 2.1 eV above the valence band, and 2.0 empty states in it, about 2.8 eV above the valence band.", "A learned potential (PET-OMat) gave DFT its first guess. It also pushed the atoms around this vacancy to look for other minima, and the lowest that it reached in that way led DFT to a higher form. Nine further starting structures for DFT, on one of the sites, had a new bond or two between the vacancy's anions, or one anion moved into the empty site. One of the first kind gave the lowest form. Such a starting structure might lower another site too. Also relaxed: Mo2 from a starting structure with bonded anions, 0.30 eV higher (its largest move is O's 1.84 Å, its shortest new contact is O–O at 1.41 Å and its highest filled level lies about 1.6 eV above the valence band); Mo2 from a pushed guess, 0.42 eV higher (its largest move is O's 2.96 Å, its shortest new contact is O–O at 1.42 Å and its highest filled level lies about 2.0 eV above the valence band); Mo2 from a starting structure with bonded anions, 0.56 eV higher (its largest move is O's 2.36 Å, its shortest new contact is O–O at 1.31 Å and its highest filled level lies about 2.4 eV above the valence band); Mo2 from a starting structure with an anion in the empty site, 0.65 eV higher; Mo2 from its first guess, 0.94 eV higher; Mo2 from a starting structure with an anion in the empty site, 0.97 eV higher; Mo2 from a starting structure with an anion in the empty site, 1.56 eV higher. A further site was relaxed only with that potential, which puts Mo1 higher, though it can misrank them.", "The remaining notes are on the crystal's structure and ground state.", "The crystal lies 16 meV per atom above another structure of this formula, in space group C2/c."]}, "run_times": {"this_property": ["The learned potential PET-OMat, relaxations of a supercell with a vacancy (67 atoms, 2 defect positions): 2.9 min on 16 vCPUs (AMD EPYC).", "r²SCAN relaxation in a fixed cell, 20 runs (4 k-points): from 23 s (68 atoms, 7 steps) to 3.9 min (67 atoms, spin-polarised, 27 steps) on 16 vCPUs (AMD EPYC), summing to 30 min.", "r²SCAN single point, 32 runs (67 atoms, spin-polarised): from 19 s (4 k-points) to 85 s (3×3×3 k-mesh) on 16 vCPUs (AMD EPYC), summing to 18 min.", "r²SCAN single point, 3 runs: from 16 s (34 atoms, 8 k-points) to 49 s (34 atoms, 54 k-points) on 4 vCPUs (AMD EPYC), summing to 1.8 min.", "Together these used 14 vCPU-hours.", "Its runs, timed or not, include those on the perfect crystal, but not any shared ones behind its element's energy."]}}